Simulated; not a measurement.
{"formula": "CrRhPt", "space_group": "I4mm", "property": "relaxed structure and formation energy", "method": {"name": "r²SCAN", "program": "dft", "known_error": "On magnetic metals in our tests, it missed measured formation enthalpies by 0.08 eV per atom and volumes by 2% on average. Its competing phases and elements may have used any of our builds. Put on one zero, their energies agreed within 0.13 meV per atom in nine of ten, but about one magnetic run in fifty ended in another state."}, "notes": ["A learned potential took the relaxation's first steps, and DFT finished it. No distortion of lower symmetry was looked for, except any that an order of spins or orbitals brings, so the crystal may be unstable against one.", "The values with spin–orbit coupling rest on a further run, with no atom moved and the spins started along c. All the others leave it out.", "The hull is built from a list of measured and predicted phases of these elements, in the same method. Most of those were relaxed by a learned potential and then loosely by DFT, which in a few left the potential's cell as it was.", "In our tests the cohesive energies of 22 transition metals missed by 0.4 eV per atom on average, and a compound carries its elements' errors in proportion.", "The states at the Fermi level are averaged over about 0.1 eV.", "The formation energy is relative to antiferromagnetic bcc Cr, fcc Rh and fcc Pt.", "r²SCAN puts the magnetic metals Cr, Fe and Co too low in energy beside many of their compounds, so one that has been made can seem unstable, most of all where that element is among its competing phases. In our tests, the formation energies of CoSb, Co₂P, Zr₂Co, HfCo₂, FeGe, FeSi and Cr₃Si lay about 0.1 to 0.2 eV per atom above measured ones, but those of Pt's alloys with Cr or Fe (CrPt₃, FePt, FePt₃ and Fe₃Pt) lay about as far below.", "r²SCAN can give a metal moments that are too large, or that the real one lacks, and can choose the wrong order.", "r²SCAN's large moments on Cr made several metals' volumes over 5% too large in our tests."], "values": {"formation_energy_eV_per_atom": -0.285, "energy_above_hull_meV_per_atom": 33, "cohesive_energy_eV_per_atom": 5.15, "band_gap_eV": 0.0, "states_at_fermi_level_per_eV_per_atom": 0.61, "unenhanced_sommerfeld_coefficient_mJ_per_K2_per_mol_of_atoms": 1.44, "density_g_per_cm3": 13.86, "volume_Å3_per_atom": 13.98, "magnetic_order": "antiferromagnetic", "kind_of_order_is_decided_in_this_method": true, "net_moment_μB_per_formula_unit": 0.0, "formation_energy_with_spin_orbit_eV_per_atom": -0.278, "band_gap_with_spin_orbit_eV": 0.0, "states_at_fermi_level_with_spin_orbit_per_eV_per_atom": 0.62, "dimensions_of_bonding": 3, "is_polar": true, "nearest_neighbours_Å": {"Cr–Rh": 2.61, "Cr–Pt": 2.68}, "neighbours": {"Cr": "4 Rh at 2.61 Å, 4 Pt at 2.68 Å and 4 Cr at 2.71 Å [cuboctahedron]", "Rh": "4 Cr at 2.61 Å, 4 Rh at 2.71 Å and 4 Pt at 2.81 Å [cuboctahedron]", "Pt": "4 Cr at 2.68 Å, 4 Pt at 2.71 Å and 4 Rh at 2.81 Å [cuboctahedron]"}, "lowest_mixture_of_other_formulas": [{"formula": "CrPt", "space_group": "P4/mmm", "share_of_atoms": 0.667, "formation_energy_eV_per_atom": -0.477, "structure_is_from": "the Materials Project"}, {"formula": "Rh", "share_of_atoms": 0.333}], "energy_above_that_mixture_meV_per_atom": 33}, "structure": {"cell": {"a": 2.712, "c": 11.404}, "sites": [["Cr", "2a", 0, 0, 0], ["Rh", "2a", 0, 0, 0.3445], ["Pt", "2a", 0, 0, 0.664]], "relaxed_in": "r²SCAN", "before_relaxation": {"source": "a calculated one from the Alexandria database", "space_group": "I4mm", "cell": {"a": 2.69, "c": 11.444}, "sites": [["Cr", "2a", 0, 0, 0], ["Rh", "2a", 0, 0, 0.3497], ["Pt", "2a", 0, 0, 0.6616]]}}, "notes_on_the_results": {"notes": ["Another structure of this formula, one from our own calculations in space group Cmcm, lies 14 meV per atom below the crystal. That structure has a formation energy of −0.299 eV per atom and 14.0 Å³ per atom, and is listed with 6 atoms in its primitive cell. On its own mesh of k-points, that structure's gap is zero in r²SCAN."]}, "run_times": {"relaxation_and_ground_state": ["The learned potential PET-OMat, first guess at the structure, which DFT may not use (3 atoms): 11 s on 4 vCPUs (AMD EPYC).", "r²SCAN single point, 10 runs: from 7 s (3 atoms, 243 k-points, spin-polarised) to 64 s (6 atoms, 576 k-points, spin-polarised, light settings) on 4 vCPUs (Intel Xeon), summing to 4.4 min.", "r²SCAN single point, 2 runs (12 atoms, 288 k-points, spin-polarised, light settings): 10 to 16 s each on 16 vCPUs (AMD EPYC).", "r²SCAN relaxation (3 atoms, 1,125 k-points, spin-polarised, 6 steps): 33 s on 4 vCPUs (Intel Xeon).", "r²SCAN relaxation, 2 runs (spin-polarised, 6 steps): 10 s (6 atoms, 480 k-points) and 30 s (3 atoms, 5,400 k-points) on 16 vCPUs.", "r²SCAN single point (3 atoms, 1,125 k-points, spin-polarised, light settings): 27 s on 4 vCPUs (Intel Xeon).", "r²SCAN single point with band energies (6 atoms, 972 k-points, bands at 375 k-points, spin-polarised): 16 s on 16 vCPUs (AMD EPYC).", "r²SCAN single point with density of states (6 atoms, 256 k-points, 2,048-point k-mesh for the density of states, spin-polarised): 23 s on 16 vCPUs (Intel Xeon).", "r²SCAN+SOC single point with density of states (6 atoms, 256 k-points, 2,048-point k-mesh for the density of states): 22 s on 16 vCPUs (AMD EPYC).", "Together these used 56 vCPU-minutes."]}}